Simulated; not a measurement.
{"formula": "Y5Zr4", "space_group": "I4/mmm", "property": "magnetic ground state among collinear orders", "method": {"name": "r²SCAN", "program": "dft", "known_error": "On metals with no moment on V to Ni or in an f shell in our tests, it told rightly whether a magnet has a net moment or is an antiferromagnet in 4 of 7, gave moments to 7 of 18 that have no magnetic order, and made weak magnets' moments several times too large. Its competing phases and elements may have used any of our builds. Put on one zero, their energies agreed within 0.13 meV per atom in nine of ten, but about one magnetic run in fifty ended in another state."}, "notes": ["The moments are spins alone, and a site's is that within a sphere whose radius is about 0.4 of its atom's shortest bond.", "A label such as Y2 counts that element's sites, in the structure's order."], "caution": "Some of these results are doubtful; see the notes after them.", "structure": {"cell": {"a": 10.384, "c": 4.72}, "sites": [["Y", "2a", 0, 0, 0], ["Y", "8h", 0.3292, 0.3292, 0], ["Zr", "8i", 0.3522, 0, 0]], "relaxed_in": "r²SCAN", "starting_structure": "a calculated one from the Alexandria database"}, "values": {"magnetic_order": "antiferromagnetic", "kind_of_order_is_decided_in_this_method": false, "net_moment_μB_per_formula_unit": 0.0, "site_moments_μB": {"Y2": [0.2, -0.2, 0.13, -0.13, 0.03, -0.03]}, "list_of_orders": [{"order": "the ground state's order (spins opposed in half of the Y2–Y2 pairs at 3.31 Å)", "energy_meV_per_magnetic_atom": -2.5}, {"order": "parallel spins", "energy_meV_per_magnetic_atom": 0}, {"order": "another order", "energy_meV_per_magnetic_atom": 2.1}]}, "ground_state": {"method": "r²SCAN", "program": "dft", "energy_above_hull_meV_per_atom": 147}, "notes_on_the_results": {"notes": ["By their coarse meshes of k-points, the list's energies can be several meV off.", "The magnetic order is undecided, since the lowest states are too close to rank with confidence. One of them has a net moment of 1.5 μB per formula unit, and the values are for another. Spins are opposed in half of the Y2–Y2 pairs at 3.31 Å and in none at 3.55 Å. DFT often gives a metal weak moments that the real one lacks, so this one's may not be real.", "This is the lowest state found from six collinear starts. The list's distances and energies, per magnetic atom, are from rougher runs with fewer k-points, on the structure relaxed from parallel spins. With the two compared states relaxed and with the full k-points, this state lies 4.0 meV per magnetic atom below parallel spins. The list leaves out further states, from +7.2 up. The atoms that count as magnetic here are 2/5 of the Y.", "In its magnetic order, a distortion strains the crystal by up to 0.5% and shifts atoms by up to 0.02 Å, which is averaged out in the structure that is given."]}}